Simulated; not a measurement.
{"formula": "K4GeO4", "space_group": "P-1", "property": "Seebeck coefficient against doping and temperature", "of": {"carriers": "electrons"}, "method": {"name": "Boltzmann equation at a constant relaxation time, on r²SCAN's bands with spin–orbit coupling", "program": "The DFT code and BoltzTraP2 26.3.1", "known_error": "In our only tests with gaps over 1 eV in r²SCAN, on three oxides and TiCoSb, whose gaps reach 2.2 eV, it fell short of all 14 measured coefficients, typically by a third. Our checks add no k-points between the lines that a note describes, so a value can occasionally be off by several times what they show, above all where many bands cross near an edge, as in a supercell."}, "notes": ["Each mass is that of one parabolic band with as many electrons and the same conductivity or Seebeck coefficient.", "The values without an axis are for grains of all orientations side by side. In so low a symmetry the axes are the conductivity's principal ones, which are found anew at each doping and temperature.", "While one sign of carrier conducts, the coefficient depends on how the relaxation time changes with energy, and not on its length. The second set of values has scattering in proportion to the density of states, which in doped crystals missed measurements by more, nearly always falling short, and sometimes had the wrong sign.", "The highest power factor is sought among the dopings of 10¹⁷ to 10²¹ per cm³ that give the coefficient the carriers' own sign, and leave the Fermi level within 0.5 eV of the gap.", "Doping only moves the Fermi level in the static crystal's bands, which is crude at 10²¹ per cm³. Phonon drag and polarons are left out, and whether the crystal can be so doped or so heated isn't calculated.", "The remaining notes are on the crystal's structure and ground state.", "The gap in r²SCAN is typically 20 to 30% too narrow, by our tests."], "caution": "Some of these results are doubtful; see the notes after them.", "values": {"net_doping_per_cm3": [1e+18, 1e+19, 1e+20, 1e+21], "seebeck_coefficient_microvolt_per_K": {"300 K": [-394, -204, -64, null], "600 K": [-484, -289, -118, null], "900 K": [-538, -341, -159, null]}, "seebeck_coefficient_with_scattering_by_density_of_states_microvolt_per_K": {"300 K": [-349, -164, -41, null], "600 K": [-437, -243, -81, null], "900 K": [-488, -292, -116, null]}, "seebeck_coefficient_by_axis_microvolt_per_K": {"best conducting": {"300 K": [-394, -204, -64, null], "600 K": [-484, -289, -118, null], "900 K": [-538, -342, -159, null]}, "second": {"300 K": [-394, -204, -64, null], "600 K": [-485, -289, -118, null], "900 K": [-538, -342, -159, null]}, "third": {"300 K": [-394, -204, -64, null], "600 K": [-484, -289, -118, null], "900 K": [-538, -341, -159, null]}}, "conductivity_over_relaxation_time_1e18_per_ohm_m_s": {"300 K": [0.06, 0.59, 5.7, null], "600 K": [0.058, 0.58, 5.6, null], "900 K": [0.056, 0.56, 5.4, null]}, "conductivity_over_relaxation_time_by_axis_1e18_per_ohm_m_s": {"best conducting": {"300 K": [0.061, 0.61, 5.8, null], "600 K": [0.059, 0.59, 5.7, null], "900 K": [0.058, 0.58, 5.6, null]}, "second": {"300 K": [0.06, 0.59, 5.7, null], "600 K": [0.058, 0.58, 5.6, null], "900 K": [0.056, 0.56, 5.4, null]}, "third": {"300 K": [0.058, 0.58, 5.5, null], "600 K": [0.057, 0.56, 5.4, null], "900 K": [0.055, 0.55, 5.3, null]}}, "fermi_level_above_the_conduction_band_bottom_eV": {"300 K": [-0.05, 0.02, 0.16, null], "600 K": [-0.16, -0.03, 0.15, null], "900 K": [-0.29, -0.11, 0.12, null]}, "conductivity_mass_in_electron_masses": {"300 K": [0.47, 0.47, 0.5, null], "600 K": [0.49, 0.49, 0.51, null], "900 K": [0.5, 0.5, 0.52, null]}, "seebeck_mass_in_electron_masses": {"300 K": [0.46, 0.46, 0.47, null], "600 K": [0.47, 0.47, 0.47, null], "900 K": [0.47, 0.47, 0.48, null]}, "highest_power_factor_over_relaxation_time_1e10_W_per_m_K2_s": {"300 K": 2.8, "600 K": 7.8, "900 K": 14}, "doping_at_that_power_factor_per_cm3": {"300 K": 3e+19, "600 K": 8e+19, "900 K": 1e+20}, "seebeck_coefficient_at_that_power_factor_microvolt_per_K": {"300 K": -130, "600 K": -134, "900 K": -136}, "gap_of_these_bands_eV": 3.51}, "structure": {"cell": {"a": 6.319, "b": 6.419, "c": 9.308, "alpha": 72.42, "beta": 80.19, "gamma": 66.5}, "sites": [["K", "2i", 0.2175, 0.4641, 0.1254], ["K", "2i", 0.2466, 0.2701, 0.5367], ["K", "2i", 0.2504, 0.9177, 0.3474], ["K", "2i", 0.2803, 0.0023, 0.9428], ["Ge", "2i", 0.2626, 0.6579, 0.7487], ["O", "2i", 0.0435, 0.7926, 0.8767], ["O", "2i", 0.1105, 0.6693, 0.6015], ["O", "2i", 0.4337, 0.3634, 0.8398], ["O", "2i", 0.4415, 0.8268, 0.6849]], "relaxed_in": "r²SCAN", "starting_structure": "a measured one from the Crystallography Open Database"}, "ground_state": {"method": "r²SCAN", "program": "dft", "energy_above_hull_meV_per_atom": 0, "magnetic_order": "none"}, "notes_on_the_results": {"notes": ["The bands have a gap of 3.51 eV, against a gap of 3.51 eV without spin–orbit coupling.", "Within 0.3 eV of their bottom, the conduction bands have minima at Γ (one valley).", "The sums count the calculated bands' states within 1.2 eV of the band edges, with BoltzTraP2's limit on the Fermi function's argument (fd._FD_XMAX) set to 60. For the second set, our script finds the mean squared velocity at each energy in bins of 0.005 meV, on up to eight randomly shifted k-meshes.", "BoltzTraP2 interpolated the bands from 1,298 k-points that symmetry leaves distinct, and misses further points near the edges by about 1 meV. The crystal's lattice planes lie up to 8.9 Å apart, so each k-point near a band edge was put on a line of 16 across the zone, at right angles to those planes. As a check, the sums were repeated with lines of half as many, and with a Fourier series that is smoother from one line to the next, each time with other random shifts. That changes the given tables of Seebeck coefficients and conductivities by 2% or less, with a coefficient's size taken as at least 86 μV/K and at most 500.", "A null Seebeck coefficient at one doping is where the Fermi level would lie over 0.5 eV beyond the gap, which wasn't calculated."]}, "run_times": {"this_property": ["r²SCAN+SOC single point with band energies, 3 runs (18 atoms, 32 k-points): from 35 s (bands at 43 k-points) to 53 s (bands at 102 k-points) on 16 vCPUs (AMD EPYC), summing to 2.2 min.", "r²SCAN+SOC single point with band energies, 5 runs (18 atoms, 32 k-points): from 83 s to 5.0 min (both of those: bands at 226 k-points) on 16 vCPUs (Intel Xeon), summing to 11 min.", "BoltzTraP2, band interpolation and Boltzmann transport, 3 runs (18 atoms, 18 bands): from 25 s (650 irreducible k-points) to 36 s (1,298 irreducible k-points) on 4 vCPUs (AMD EPYC), summing to 94 s.", "BoltzTraP2, band interpolation and search for valleys (18 atoms, 18 bands, 176 irreducible k-points): 5 s on 4 vCPUs (Intel Xeon).", "Together these used 3.7 vCPU-hours."]}}